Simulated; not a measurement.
{"formula": "Ti4RuRh3", "space_group": "P4/mmm", "property": "orbital make-up of the electronic states", "method": {"name": "r²SCAN, with Löwdin's projections of the states", "program": "our DFT code", "known_error": "In our tests on 61 crystals, our DFT code and VASP agreed within 0.05 eV on a centre and 1 point on a share nine times in ten, but another choice of orbitals often changes a share by 10 to 60% of itself, and typically moves a centre by 0.1 eV, or by 0.3 for an early metal's d and 0.7 for a metal's p."}, "notes": ["Our DFT code projects the states on free atoms' orbitals, made orthogonal by Löwdin's method, and our own script averages over energy, so counts and shares are approximate.", "A shell's centre is the mean energy of the middle 80% of its filled states, over all its element's atoms, and its marks are the means around their 10% and 90% points. Its count includes its share of the bonds, so a formally empty shell has one too.", "Energies are from the Fermi level, and states are counted down to −12 eV, or −17 for Ti 3d. A shell may have gaps between its marks, so its centre is a mean and needn't be a level. Weight in a distant band can pull a mark far out, and the centre too.", "Densities of states are of both spins, and are converged to about 5%, except beside narrow peaks and in dips. Those at the Fermi level are averaged over about 0.1 eV, so beside a steep edge they take in its tail.", "The rest of the states lies in shells that aren't named, such as most elements' outer s, or in no orbital, as between the atoms. Most metals' empty p shells aren't projected on, so their neighbours' counts and shares take in part of that weight."], "values": {"filled_shells": {"Ti 3d": {"electrons_per_atom": 2.7, "centre_eV": -2.93, "lower_mark_eV": -5.0, "upper_mark_eV": -0.4}, "Ru 4d": {"electrons_per_atom": 7.4, "centre_eV": -3.33, "lower_mark_eV": -4.9, "upper_mark_eV": -2.0}, "Rh 4d": {"electrons_per_atom": 8.3, "centre_eV": -3.69, "lower_mark_eV": -5.1, "upper_mark_eV": -1.9}}, "states_at_the_fermi_level_per_eV_per_atom": 0.94, "mean_states_per_eV_per_atom_in_ranges_from_the_fermi_level": {"−1.5 to 0 eV": 0.42, "−0.3 to 0 eV": 0.79, "0 to 0.3 eV": 1.43, "0 to 1.5 eV": 1.78}, "shares_at_the_fermi_level_percent": {"Ti 3d": 58, "Rh 4d": 29, "Ru 4d": 4, "the rest": 9}, "states_at_the_fermi_level_per_eV_per_atom_of_its_element": {"Ti 3d": 1.08, "Ru 4d": 0.31, "Rh 4d": 0.72}}, "structure": {"cell": {"a": 3.118, "c": 12.058}, "sites": [["Ti", "2g", 0, 0, 0.124], ["Ti", "2g", 0, 0, 0.3751], ["Ru", "1c", 0.5, 0.5, 0], ["Rh", "1d", 0.5, 0.5, 0.5], ["Rh", "2h", 0.5, 0.5, 0.2511]], "relaxed_in": "r²SCAN", "starting_structure": "a calculated one from the Alexandria database"}, "ground_state": {"method": "r²SCAN", "program": "our DFT code", "energy_above_hull_meV_per_atom": 31, "magnetic_order": "none"}, "notes_on_the_results": {"notes": ["Within 1.5 eV of the Fermi level the density of states, per eV and atom and averaged over about 0.1 eV, is highest (2.07) at +0.90 eV. Within 1.5 eV of the Fermi level it is lowest (0.23) at −0.70 eV."]}, "run_times": {"this_property": ["Our DFT code, r²SCAN single point with density of states (8 atoms, 363 k-points, 2,646-point k-mesh for the density of states): 17 s on 16 vCPUs (AMD EPYC)."]}}